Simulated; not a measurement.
{"formula": "Ti4CrRu3", "space_group": "P4/mmm", "property": "orbital make-up of the electronic states", "method": {"name": "r²SCAN, with Löwdin's projections of the states", "program": "our DFT code", "known_error": "In our tests on 61 crystals, our DFT code and VASP agreed within 0.05 eV on a centre and 1 point on a share nine times in ten, but another choice of orbitals often changes a share by 10 to 60% of itself, and typically moves a centre by 0.1 eV, or by 0.3 for an early metal's d and 0.7 for a metal's p."}, "notes": ["Our DFT code projects the states on free atoms' orbitals, made orthogonal by Löwdin's method, and our own script averages over energy, so counts and shares are approximate.", "A shell's centre is the mean energy of the middle 80% of its filled states, over all its element's atoms, and its marks are the means around their 10% and 90% points. Its count includes its share of the bonds, so a formally empty shell has one too.", "Energies are from the Fermi level, and states are counted down to −12 eV, or −17 for Ti 3d and Cr 3d. A shell may have gaps between its marks, so its centre is a mean and needn't be a level. Weight in a distant band can pull a mark far out, and the centre too.", "Densities of states are of both spins, and are converged to about 5%, except beside narrow peaks and in dips. Those at the Fermi level are averaged over about 0.1 eV, so beside a steep edge they take in its tail.", "The rest of the states lies in shells that aren't named, such as most elements' outer s, or in no orbital, as between the atoms. Most metals' empty p shells aren't projected on, so their neighbours' counts and shares take in part of that weight.", "The remaining notes are on the crystal's structure and ground state.", "r²SCAN puts the magnetic metals Cr, Fe and Co too low in energy beside many of their compounds, so one that has been made can seem unstable, most of all where that element is among its competing phases.", "r²SCAN can give a metal moments that are too large, or that the real one lacks, and can choose the wrong order."], "caution": "The crystal's structure or ground state is in some doubt; see the notes after the results.", "structure": {"cell": {"a": 3.06, "c": 12.324}, "sites": [["Ti", "2g", 0, 0, 0.1263], ["Ti", "2g", 0, 0, 0.3749], ["Cr", "1c", 0.5, 0.5, 0], ["Ru", "1d", 0.5, 0.5, 0.5], ["Ru", "2h", 0.5, 0.5, 0.2514]], "relaxed_in": "r²SCAN", "starting_structure": "a calculated one from the Alexandria database"}, "values": {"filled_shells": {"Ti 3d": {"electrons_per_atom": 2.8, "centre_eV": -2.24, "lower_mark_eV": -4.2, "upper_mark_eV": -0.5}, "Cr 3d": {"electrons_per_atom": 5.1, "centre_eV": -1.6, "lower_mark_eV": -3.0, "upper_mark_eV": -0.5}, "Ru 4d": {"electrons_per_atom": 7.4, "centre_eV": -2.83, "lower_mark_eV": -4.3, "upper_mark_eV": -1.3}}, "states_at_the_fermi_level_per_eV_per_atom": 0.51, "mean_states_per_eV_per_atom_in_ranges_from_the_fermi_level": {"−1.5 to 0 eV": 0.9, "−0.3 to 0 eV": 0.6, "0 to 0.3 eV": 0.35, "0 to 1.5 eV": 0.87}, "shares_at_the_fermi_level_percent": {"Ti 3d": 46, "Cr 3d": 22, "Ru 4d": 12, "the rest": 20}, "states_at_the_fermi_level_per_eV_per_atom_of_its_element": {"Ti 3d": 0.47, "Cr 3d": 0.9, "Ru 4d": 0.17}}, "ground_state": {"method": "r²SCAN", "program": "our DFT code", "energy_above_hull_meV_per_atom": 23, "magnetic_order": "antiferromagnetic", "kind_of_order_is_decided_in_this_method": false}, "notes_on_the_results": {"notes": ["Within 1.5 eV of the Fermi level the density of states, per eV and atom and averaged over about 0.1 eV, is highest (2.12) at the upper end of that range. Within 1.5 eV of the Fermi level it is lowest (0.29) at +0.30 eV.", "The remaining notes are on the crystal's structure and ground state.", "The magnetic order is undecided, since the lowest states are too close to rank with confidence."]}, "run_times": {"this_property": ["Our DFT code, r²SCAN single point with density of states (16 atoms, 432 k-points, 1,323-point k-mesh for the density of states, spin-polarised): 53 s on 16 vCPUs (AMD EPYC)."]}}